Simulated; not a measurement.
{"formula": "SrPdF4", "space_group": "I4/mcm", "property": "lattice thermal conductivity", "of": {"temperature_K": 600}, "method": {"name": "the phonons' Boltzmann equation with three-phonon, four-phonon and isotope scattering, and wave-like tunnelling between branches, on forces from r²SCAN", "program": "The DFT code, phono3py 4.13 and FourPhonon 1.3, with our own scripts for the force constants", "known_error": "In our test of r²SCAN near 300 K on 7 crystals with such strongly damped phonons, it was typically a factor of 1.4 from the measured value, and mostly too low."}, "notes": ["The crystal is taken as perfectly ordered, and any mixing of its elements on one kind of site, as in a solid solution, would usually lower the conductivity, and greatly if their masses differ widely.", "The conductivity is a mean over directions, for the perfect lattice as it is at 0 K, whether or not that survives to this temperature.", "The force constants were fitted to the forces in 76 randomly displaced supercells, with Born charges found by perturbation theory with r²SCAN.", "The strongest bonds set the cubic forces' share, which says little of a loosely held atom.", "The carriers' medians are weighted by the heat that each mode carries, and that of the free path needn't be the product of the other two. These medians follow whichever modes still carry the heat, so more scattering can raise them.", "Branches are counted from the lowest at each wavevector.", "The phonons' mesh has 810 wavevectors, and a listed mode's share of the heat is that of all its equivalent wavevectors together. The modes nearest Γ also stand for the longer waves that the mesh misses, so their shares, and those of the lowest frequencies, depend on the mesh. The four-phonon rates are sampled at random, so the lifetime and share of a mode that is scattered mostly that way can be far off.", "Tunnelling between branches is in the conductivity, and is left out of the shares of the heat and of the medians.", "The grains' walls are taken to scatter every phonon. The values by axis within one grain have the bulk crystal's tunnelling.", "Wavevectors q are in the reciprocal axes of the conventional cell.", "The remaining notes are on the crystal's structure and ground state.", "In our tests on compounds of Rh, Ir, Pd, Pt or Au with oxygen or a halogen, the gap in r²SCAN was typically 30 to 50% narrower than HSE06's, which may itself be too wide."], "caution": "Some of these results are doubtful; see the notes after them.", "values": {"conductivity_W_per_m_K": 2.6, "conductivity_by_axis_W_per_m_K": {"a": 2.4, "b": 2.4, "c": 3.1}, "isotopically_pure_conductivity_W_per_m_K": 2.6, "conductivity_in_100_nm_grains_W_per_m_K": 2.1, "conductivity_by_axis_within_one_100_nm_grain_W_per_m_K": {"a": 1.9, "b": 1.9, "c": 2.5}, "frequency_below_which_heat_is_carried_in_100_nm_grains_cm-1": {"50%": 56, "90%": 142}, "percent_of_heat_by_the_lowest_three_branches_in_100_nm_grains": 75, "lattice_thermal_diffusivity_mm2_per_s": 0.98, "isochoric_heat_capacity_MJ_per_m3_K": 2.64, "heat_carriers": {"median_free_path_nm": 17, "median_speed_km_per_s": 2.3, "median_lifetime_ps": 6.5, "percent_of_heat_capacity_that_carries_half_the_heat": 1.0}, "frequency_below_which_heat_is_carried_cm-1": {"50%": 48, "90%": 125}, "percent_of_heat_by_frequency_cm-1": {"0 to 20": 10, "20 to 40": 26, "40 to 60": 27, "60 to 80": 16, "80 to 100": 7, "100 to 120": 2, "120 to 140": 3, "140 to 160": 2, "160 to 180": 2, "over 180": 4}, "percent_of_heat_by_branch": {"1": 31, "2": 26, "3": 23, "4": 5, "5": 2, "6": 1, "7 to 36": 13}, "modes_that_carry_the_most_heat": [{"branch": 3, "at": "q = (1/9, 0, 1/5)", "equivalent_wavevectors": 8, "frequency_cm-1": 42, "speed_km_per_s": 4.5, "lifetime_ps": 12, "percent_of_heat": 3.9}, {"branch": 3, "at": "q = (1/9, 0, 0)", "equivalent_wavevectors": 4, "frequency_cm-1": 27, "speed_km_per_s": 4.2, "lifetime_ps": 22, "percent_of_heat": 3.6}, {"branch": 1, "at": "q = (1/9, 0, 1/5)", "equivalent_wavevectors": 8, "frequency_cm-1": 19, "speed_km_per_s": 2.1, "lifetime_ps": 47, "percent_of_heat": 3.3}, {"branch": 3, "at": "q = (0, 0, 1/5)", "equivalent_wavevectors": 2, "frequency_cm-1": 30, "speed_km_per_s": 4.8, "lifetime_ps": 25, "percent_of_heat": 2.7}, {"branch": 1, "at": "q = (1/9, 0, 0)", "equivalent_wavevectors": 4, "frequency_cm-1": 15, "speed_km_per_s": 2.3, "lifetime_ps": 44, "percent_of_heat": 2.3}, {"branch": 3, "at": "q = (1/9, 1/9, 1/5)", "equivalent_wavevectors": 8, "frequency_cm-1": 51, "speed_km_per_s": 4.4, "lifetime_ps": 6.6, "percent_of_heat": 1.8}, {"branch": 2, "at": "q = (1/9, 0, 1/5)", "equivalent_wavevectors": 8, "frequency_cm-1": 22, "speed_km_per_s": 2.5, "lifetime_ps": 18, "percent_of_heat": 1.8}, {"branch": 3, "at": "q = (1/9, 1/9, 0)", "equivalent_wavevectors": 4, "frequency_cm-1": 42, "speed_km_per_s": 4.4, "lifetime_ps": 11, "percent_of_heat": 1.8}], "heat_capacity_weighted_anharmonic_linewidth_percent_of_frequency": 6.8, "cubic_forces_at_classical_thermal_displacements_percent_of_harmonic": 29, "four_phonon_percent_of_heat_carrying_phonons_scattering": 17, "tunnelling_percent_of_conductivity": 14}, "structure": {"cell": {"a": 5.826, "c": 10.68}, "sites": [["Sr", "4a", 0, 0, 0.25], ["Pd", "4d", 0, 0.5, 0], ["F", "16l", 0.1699, 0.6699, 0.1318]], "relaxed_in": "r²SCAN", "starting_structure": "a calculated one from the Materials Project"}, "ground_state": {"method": "r²SCAN", "program": "dft", "energy_above_hull_meV_per_atom": 0, "magnetic_order": "none"}, "notes_on_the_results": {"notes": ["The conductivity would be 19% higher without four-phonon scattering, and unchanged in the relaxation-time approximation.", "Our own correction for the longest sound waves, which phono3py's mesh samples poorly, gives 10% of the conductivity.", "Tunnelling isn't calculated again for the mean values without four-phonon scattering, with one isotope of each element and in grains, but is held at 0.37 W/(m K).", "By the fitted force constants, the lowest optical mode at Γ is 92 cm⁻¹, moving the atoms mostly along c, with 86% of its kinetic energy on Sr and 14% on F; and the lowest mode of the waves that double the cell, at q = (1/2, 1/2, 0), is 60 cm⁻¹, moving the atoms mostly perpendicular to c, with 73% of its kinetic energy on Sr and 27% on F.", "At 600 K its phonons are strongly damped. Heat then also shifts their frequencies, which is left out, and can change the value by a third or more.", "A separate calculation of its harmonic spectrum, by frozen waves, found no imaginary mode at its own wavevectors."]}, "run_times": {"this_property": ["Drawing of randomly displaced supercells: 2 s on 4 vCPUs (Intel Xeon).", "r²SCAN single point, 68 runs: from 9 s (48 atoms, 2×2×2 k-mesh) to 27 s (60 atoms, 12 k-points) on 16 vCPUs (AMD EPYC), summing to 17 min.", "r²SCAN single point, 12 runs (36 atoms): from 14 s (9 k-points) to 25 s (12 k-points) on 4 vCPUs (AMD EPYC), summing to 4.1 min.", "r²SCAN DFPT permittivity and Born charges with their ground state (12 atoms, 75 k-points, further k-points of its own for the field's response): 12 s on 16 vCPUs (AMD EPYC).", "phono3py and FourPhonon, phonon Boltzmann transport with three-phonon scattering and randomly sampled four-phonon processes, after a fit of force constants to given forces (12 atoms, 810 three-phonon q-points): 5.1 min on 16 vCPUs (AMD EPYC).", "Together these used 6.2 vCPU-hours."]}}